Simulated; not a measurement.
{"material": "amorphous Sb₁₆Ge₁₄Se₅₃Te₁₇", "family": "selector and phase-change alloys", "design": {"base": "Se", "second": "Ge", "second_percent": 14, "third": "Te", "third_percent": 17, "fourth": "Sb", "fourth_percent": 16}, "nominal_atomic_percent": {"Ge": 14.0, "Sb": 16.0, "Se": 53.0, "Te": 17.0}, "method": "One cell of this glass, which learned potentials quenched from the melt and DFT then relaxed. One cell's values scatter about the glass's. The melts were cooled under a load, which was chosen to bring six trial glasses near their measured densities. So fast a quench leaves more disorder than a real glass has, and the composition may really crystallise or unmix. VASP then calculated the cells in r²SCAN+rVV10 at one k-point, without spin. A cell counts as relaxed if no force is over 0.15 eV/Å. A learned potential proposes how the ions follow a strain or a field, and directions in which it slides are pinned. That can leave one cell's modulus a fifth too high. The moduli are Voigt's averages, an upper bound. Neighbours are counted within 0.4 Å of the sum of their covalent radii but not across four-membered rings, and their means are over the atoms. The mean bond length averages each kind of bond's median. The formation energy is from the elements' crystals and molecules, whose runs had their own cutoff and k-meshes, with no correction. The electrons' responses are plain r²SCAN's. The spectrum is of independent electrons on a finer mesh, with the empty bands raised by HSE06's shift. Tauc's line is fitted where α is 100,000 to 400,000 per cm. The index is at 1550 nm, from that spectrum alone. The index leaves out the defects' absorption, below the Tauc gap or under 0.25 eV in r²SCAN. A nearly gapless cell's index can be a fifth from the others'.", "check_against_measurements": {"summary": "Against measurements on chalcogenide films and glasses, this method's mean error, and its root-mean-square error in a change, were: density 3% low and 4% (32 cases, and 1 with no value); Young's modulus 14% low and 20% (32 cases); index 7% high and 11% (18 cases); dielectric constant κ 4% high and 24% (8 cases, and 2 with no value); Tauc gap 22% low and 29% (27 cases). Over amorphous materials of all sorts, they were 1% high and 2% for 50 bond lengths, and 1% high and 13% for 53 coordination numbers. Between like materials the Tauc gap did no better than predicting no change. There were too few cases to judge dielectric constant κ. No formation energy or thermal conductivity was compared.", "properties": {"density": {"bar": "met", "least_change_taken_as_resolved": "10%"}, "Young's modulus": {"bar": "missed, with an error in a change of 20%, against a bar of 13% and 44% for predicting no change", "least_change_taken_as_resolved": "22%"}, "refractive index": {"bar": "missed, with an error in a change of 11%, against a bar of 3.5% and 22% for predicting no change", "least_change_taken_as_resolved": "13%"}, "mean bond length": {"bar": "missed, with an error in a change of 2.7% among films, against a bar of 2% and 22% for predicting no change", "least_change_taken_as_resolved": "4%"}, "mean coordination number": {"bar": "missed, with an error in a change of 13% (15% among films), against a bar of 10% and 69% for predicting no change", "least_change_taken_as_resolved": "17%"}}, "failed": {"Tauc gap, between like materials": "an error in a change of 29%, against a bar of 9% and 24% for predicting no change"}}, "atoms_in_the_cell": {"Ge": 14, "Sb": 16, "Se": 53, "Te": 17}, "density_g_per_cm3": 4.83, "youngs_modulus_gpa": 16.503, "mean_coordination": 2.5, "mean_bond_length_angstrom": 2.539, "formation_energy_ev_per_atom": -0.135, "bulk_modulus_gpa": 13.628, "shear_modulus_gpa": 6.356, "failures": [], "structure_from_the_learned_potential": {"cubic_cell_side_angstrom": 14.687, "positions_angstrom": {"Ge": [[8.422, 0.266, 13.446], [11.946, 14.498, 14.67], [6.848, 0.167, 5.958], [13.598, 6.485, 6.602], [0.567, 13.505, 0.932], [10.926, 6.733, 4.366], [10.766, 5.085, 10.687], [3.492, 1.306, 7.451], [5.531, 4.54, 8.065], [7.33, 11.144, 6.497], [10.552, 2.974, 13.677], [2.967, 1.433, 0.566], [0.228, 6.927, 0.151], [11.759, 11.629, 9.79]], "Sb": [[14.194, 4.58, 3.252], [9.609, 2.388, 4.879], [12.217, 11.498, 13.087], [3.78, 11.589, 5.36], [4.648, 14.569, 12.448], [7.647, 8.924, 3.557], [0.775, 10.396, 8.143], [3.088, 4.701, 1.323], [1.487, 10.814, 2.525], [4.137, 11.654, 9.567], [8.153, 2.956, 9.302], [11.325, 12.586, 6.58], [0.149, 14.466, 7.2], [2.157, 5.621, 7.259], [9.581, 7.517, 0.488], [7.507, 0.067, 2.465]], "Se": [[4.068, 3.415, 6.476], [5.326, 9.918, 6.656], [6.879, 12.777, 4.774], [13.719, 1.967, 3.539], [4.719, 6.704, 8.304], [11.279, 8.444, 13.409], [7.725, 4.423, 7.186], [2.643, 6.333, 4.644], [14.556, 4.584, 0.551], [9.004, 0.698, 6.812], [1.099, 7.133, 12.578], [0.994, 0.665, 14.192], [10.159, 11.969, 11.524], [11.714, 4.858, 12.859], [9.035, 9.766, 5.602], [12.031, 13.795, 8.8], [8.002, 12.16, 8.476], [6.27, 1.641, 4.183], [12.99, 13.388, 1.767], [4.62, 14.351, 0.398], [14.184, 7.675, 4.579], [7.454, 7.422, 13.663], [1.772, 7.849, 1.688], [5.634, 3.248, 10.051], [1.946, 9.839, 5.871], [11.492, 10.299, 7.868], [4.052, 10.475, 2.994], [2.733, 2.423, 2.675], [11.626, 5.03, 2.88], [9.32, 9.777, 1.726], [1.805, 13.51, 2.919], [2.176, 0.505, 5.679], [0.206, 7.415, 8.357], [14.596, 4.352, 6.467], [2.674, 9.552, 9.786], [8.612, 6.508, 3.823], [9.828, 1.476, 11.992], [7.053, 13.57, 12.138], [5.457, 0.01, 7.884], [12.131, 2.097, 0.472], [13.547, 10.665, 11.017], [11.644, 7.107, 9.898], [13.071, 13.974, 12.686], [9.928, 0.608, 3.052], [3.616, 12.234, 12.081], [8.443, 4.997, 10.93], [8.741, 3.884, 0.264], [3.639, 3.248, 13.897], [1.236, 11.453, 14.669], [9.732, 13.483, 0.116], [11.503, 3.539, 8.997], [11.223, 6.285, 6.688], [1.544, 12.951, 8.839]], "Te": [[12.324, 2.022, 5.668], [2.339, 4.067, 10.126], [5.186, 6.257, 4.672], [13.871, 12.565, 5.374], [13.141, 2.092, 10.345], [13.012, 8.569, 0.686], [6.863, 10.448, 10.341], [3.954, 8.861, 0.066], [6.97, 2.007, 0.261], [5.815, 5.163, 2.165], [3.56, 6.747, 13.048], [2.24, 1.281, 9.763], [6.39, 9.721, 13.441], [12.093, 9.073, 4.196], [14.549, 4.14, 11.471], [9.838, 8.662, 10.759], [7.343, 7.759, 9.653]]}}, "structure_relaxed_by_dft": {"cubic_cell_side_angstrom": 14.742, "positions_angstrom": {"Ge": [[8.473, 0.327, 13.571], [12.063, 14.612, 0.001], [6.822, 0.126, 6.005], [13.592, 6.647, 6.576], [0.623, 13.511, 0.918], [10.944, 6.755, 4.366], [10.881, 5.184, 10.795], [3.59, 1.275, 7.493], [5.503, 4.589, 8.143], [7.404, 11.174, 6.478], [10.632, 3.041, 13.823], [2.94, 1.49, 0.548], [0.215, 7.193, 0.021], [11.829, 11.684, 9.792]], "Sb": [[14.261, 4.314, 3.717], [9.631, 2.406, 5.047], [12.191, 11.581, 13.126], [3.822, 11.531, 5.42], [4.709, 14.667, 12.531], [7.689, 8.87, 3.474], [0.746, 10.374, 8.112], [2.871, 4.821, 1.097], [1.446, 10.804, 2.57], [4.058, 11.75, 9.59], [8.235, 3.125, 9.431], [11.472, 12.699, 6.552], [0.319, 14.477, 7.17], [2.165, 5.499, 7.186], [9.619, 7.462, 0.301], [7.572, 0.135, 2.523]], "Se": [[4.208, 3.374, 6.486], [5.432, 9.878, 6.648], [6.823, 12.803, 4.779], [13.733, 1.719, 3.931], [4.403, 6.659, 8.314], [11.275, 8.512, 13.309], [7.736, 4.686, 7.351], [2.561, 6.247, 4.604], [0.163, 4.865, 0.41], [8.947, 0.648, 6.9], [0.977, 7.635, 12.516], [1.049, 0.58, 14.177], [10.208, 12.066, 11.498], [11.849, 4.884, 12.962], [9.093, 9.829, 5.457], [12.146, 13.84, 8.799], [8.069, 12.241, 8.416], [6.295, 1.673, 4.248], [13.097, 13.475, 1.774], [4.672, 14.522, 0.442], [14.273, 7.682, 4.506], [7.401, 7.376, 13.63], [1.797, 8.038, 1.597], [5.71, 3.35, 10.152], [2.043, 9.72, 5.954], [11.489, 10.382, 7.865], [4.006, 10.408, 3.051], [2.571, 2.584, 2.591], [11.725, 4.836, 3.187], [9.337, 9.702, 1.608], [1.873, 13.544, 2.88], [2.362, 0.387, 5.678], [0.294, 7.325, 8.319], [14.259, 4.367, 6.369], [2.654, 9.627, 9.845], [8.667, 6.453, 3.665], [9.911, 1.536, 12.134], [7.101, 13.627, 12.304], [5.501, 14.684, 7.977], [12.289, 2.15, 0.505], [13.586, 10.742, 11.082], [11.698, 7.235, 9.947], [13.15, 14.033, 12.746], [9.972, 0.751, 3.092], [3.655, 12.334, 12.127], [8.559, 5.095, 11.09], [8.869, 3.86, 0.476], [3.585, 3.258, 13.851], [1.201, 11.402, 0.012], [9.844, 13.613, 0.158], [11.668, 3.775, 9.003], [11.214, 6.62, 6.751], [1.5, 12.883, 8.917]], "Te": [[12.211, 1.561, 5.952], [2.292, 3.93, 10.179], [5.129, 6.184, 4.638], [14.111, 12.382, 5.557], [13.084, 2.125, 10.378], [12.842, 8.536, 0.688], [6.889, 10.492, 10.409], [3.991, 8.922, 14.726], [6.982, 2.077, 0.334], [5.835, 5.044, 2.243], [3.348, 6.872, 13.005], [2.34, 1.177, 9.8], [6.469, 9.716, 13.39], [12.181, 9.064, 4.057], [14.686, 3.863, 11.708], [9.77, 8.723, 10.659], [7.335, 8.001, 9.358]]}}, "run_times": ["melt and quench on a learned NEP in LAMMPS, and an anneal on PET-MAD-S 1.6, 6 runs (100 atoms): 1,089 to 1,115 s each on 4 vCPUs (AMD EPYC).", "r²SCAN+rVV10 relaxation in VASP, 6 runs (100 atoms): 415 to 1,372 s each on 16 vCPUs (AMD EPYC, Intel Xeon).", "r²SCAN response to a field in VASP, 4 runs (100 atoms): 1,643 to 2,824 s each on 16 vCPUs (AMD EPYC, Intel Xeon).", "r²SCAN+rVV10 force constants in VASP, 4 runs (100 atoms): 646 to 887 s each on 16 vCPUs (AMD EPYC).", "r²SCAN+rVV10 elastic constants in VASP, 6 runs (100 atoms): 925 to 1,390 s each on 16 vCPUs (AMD EPYC, Intel Xeon).", "HSE06 levels in VASP, 4 runs (100 atoms): 171 to 228 s each on 16 vCPUs (AMD EPYC, Intel Xeon).", "r²SCAN optical spectrum in VASP, 4 runs (100 atoms): 361 to 761 s each on 16 vCPUs (AMD EPYC)."]}